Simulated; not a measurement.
{"material": "amorphous SiO₂/largely crystalline HfO₂ with an oxide layer of Ac", "family": "dipole layers between amorphous silica and largely crystalline hafnia", "design": {"dopant": "Ac", "codopant": null, "share": 50}, "added_cations_1e14_per_cm2": {"Ac": 7.26}, "method": "Learned potentials made this structure. NEP89 quenched the two films, and PET-MAD relaxed them, and then, with every mass set to 25 u, melted the middle of the stack at 5000 K, held it at 3200 K for 4.5 ps, cooled it to 1400 K in 9 ps and then to 100 K, and relaxed it. r²SCAN at 500 eV (PAW, Γ point, dipole correction) then relaxed it for up to 12 steps, towards 0.12 eV/Å. Atoms tagged 0 stayed where the potentials put them, and those tagged 2 moved as one body. The undoped stacks' and crystalline oxides' values were calculated beforehand in the DFT code, with the same PAW files. A threshold shift is the vacuum step of a blank, which is the same stack with a layer of HfO₂, less this stack's.", "check_against_measurements": "This method missed its check: for six elements, differences between mean shifts were 0.32 V off, where 0.25 was allowed and predicting no change gives 0.44. That supports a large change's direction, and not its size. The other quantities are unchecked. No measured shift was compared for Ac.", "limits": "There is no silicon channel, gate metal or fixed charge, and the layer was put at the interface by hand. The potentials have no explicit long-range electrostatics. PET-MAD's energies favour large dipoles more than r²SCAN's do, so it probably exaggerates differences between layers. The slab's free faces can set its gap. The melt's height is fixed by an assumed volume for each oxide, which the added thickness mostly repeats.", "note": "This is one small glass. Its step scatters from glass to glass by 0.6 to 1.2 V, depending on the layer, so only the mean of many is a prediction. A state's shares are as the DFT code divides it among the atoms, and another division would give other shares.", "zero_of_the_shifts": "The blank only adds HfO₂ to HfO₂, which should shift nothing, yet its vacuum step lies 0.26 ± 0.05 V from that of the stack with no layer, for an unknown cause. So the zero of these shifts is unsure by about that much, and those from the blank were mostly more negative than the measured ones.", "threshold_shift_of_all_cells_V": {"mean": -0.705, "standard_error": 0.076, "cells": 128, "mean_from_the_stack_with_no_layer": -0.44}, "r2SCAN": {"vacuum_step_hafnia_less_silica_eV": -1.943, "slab_gap_eV": 4.19, "highest_filled_state_shares": {"O": 0.91, "Si": 0.0, "Hf": 0.04, "Ac": 0.05}, "lowest_empty_state_shares": {"O": 0.44, "Si": 0.0, "Hf": 0.54, "Ac": 0.02}, "threshold_shift_V": -0.056, "largest_force_left_eV_per_angstrom": 0.125, "dopants": {"Ac": {"effective_coordination_number": 6.18, "oxygen_bond_angstrom": 2.552, "share_of_its_oxygens_on_Si": 0.33, "share_of_its_oxygens_on_Hf": 0.79}}, "Si_O_Si_bridges": 42, "oxygens_on_one_Si": 12, "O_O_bonds": 0}, "HSE06_on_that_structure": {"vacuum_step_hafnia_less_silica_eV": -2.106, "slab_gap_eV": 5.167}, "structure_from_the_learned_potentials": {"cell_angstrom": [10.5, 10.5, 30.0], "elements": "O O O O Si O O Si O O O Si O O Si O O Si O O O O O O O O O O Si O Si O Si O O Si O Si O O O O Si O Si O O Si O O Si Si Si O O Si O O O O O Si Si O Si Si O Si Si Si O O O O O O O O O O O Hf Hf O Hf Hf O O O O O O O O O O O O O Hf O Hf O Hf O O O Hf O O O O Hf O O O O O Hf O Hf O Hf Hf Hf Hf Hf Hf Hf Hf O O O Hf Hf O O Hf O O O Hf O Hf Ac O Ac Ac O O Ac Ac O Ac O O Ac Ac O O O O O O", "tags": "10111101010011110011001101001001100010001001010101010111000000010100100111211111222121211122212122222212121112221111221211211111212212222222111211111111111111111111", "positions_angstrom": [[1.034, 1.86, 10.048], [8.316, 8.392, 5.523], [5.531, 3.715, 11.522], [0.818, 10.06, 13.348], [1.191, 0.024, 14.896], [5.139, 8.424, 13.021], [6.318, 6.711, 5.344], [5.344, 2.126, 11.944], [1.421, 1.264, 5.598], [3.98, 1.969, 12.823], [6.534, 1.057, 6.023], [5.37, 5.598, 6.036], [3.553, 10.0, 10.119], [4.281, 4.986, 9.546], [8.773, 7.64, 10.949], [0.243, 3.002, 12.322], [9.181, 1.003, 5.664], [1.27, 0.757, 8.895], [5.8, 9.021, 10.473], [0.829, 9.26, 15.911], [0.269, 9.429, 5.799], [5.67, 9.144, 5.831], [7.496, 7.558, 11.96], [3.146, 7.486, 9.175], [2.613, 5.385, 7.639], [5.347, 6.446, 11.323], [7.86, 4.992, 8.2], [8.038, 2.604, 7.381], [4.61, 5.026, 11.12], [3.978, 0.631, 5.799], [2.709, 4.539, 6.255], [9.119, 6.261, 10.14], [2.497, 8.791, 9.973], [3.137, 3.019, 6.552], [5.168, 0.045, 8.096], [8.206, 8.943, 8.423], [1.242, 9.671, 9.399], [0.126, 0.5, 6.182], [1.202, 4.577, 5.663], [2.591, 0.856, 7.968], [0.13, 1.187, 15.442], [9.595, 8.329, 7.844], [6.825, 8.054, 6.106], [3.254, 4.994, 11.967], [2.78, 1.459, 6.467], [5.478, 1.176, 10.606], [8.992, 4.563, 5.861], [5.926, 7.906, 11.669], [10.44, 6.802, 5.87], [3.681, 7.507, 15.344], [10.389, 5.257, 6.343], [0.864, 8.558, 12.549], [3.793, 6.082, 8.48], [9.971, 8.276, 11.818], [9.563, 3.688, 9.983], [5.07, 7.986, 14.604], [3.939, 5.173, 5.367], [8.042, 10.459, 7.858], [7.034, 8.044, 7.734], [0.086, 0.824, 7.794], [4.993, 6.322, 7.436], [9.786, 8.22, 6.229], [7.77, 4.099, 6.851], [8.347, 8.861, 9.987], [9.235, 4.966, 9.07], [5.075, 10.332, 9.753], [6.305, 4.276, 6.192], [5.329, 0.082, 6.473], [10.227, 2.481, 10.834], [7.97, 1.132, 6.746], [10.423, 5.112, 7.978], [2.069, 8.374, 11.492], [1.893, 3.758, 17.546], [8.36, 3.94, 14.603], [5.752, 7.006, 24.602], [9.816, 6.981, 20.795], [6.858, 5.0, 19.99], [4.653, 4.052, 14.908], [1.271, 0.016, 18.338], [7.263, 7.64, 19.844], [8.515, 1.754, 22.839], [1.795, 8.751, 24.228], [4.381, 0.002, 23.129], [6.19, 6.767, 14.784], [9.628, 3.504, 23.128], [0.744, 7.132, 15.608], [5.793, 5.249, 22.646], [6.344, 5.455, 16.968], [4.513, 1.014, 17.855], [6.63, 2.265, 19.552], [8.194, 7.0, 24.654], [2.942, 0.002, 24.652], [3.266, 5.252, 22.84], [6.654, 2.912, 16.359], [0.501, 7.004, 24.6], [0.431, 4.923, 19.631], [5.752, 3.502, 24.603], [0.544, 8.75, 22.643], [2.943, 3.502, 24.656], [1.794, 5.252, 24.228], [8.194, 0.001, 24.652], [7.047, 8.751, 24.229], [2.603, 1.984, 19.8], [1.795, 1.75, 24.228], [4.393, 0.002, 20.773], [0.543, 5.252, 22.642], [9.56, 8.825, 18.583], [2.114, 3.841, 19.427], [4.661, 7.11, 21.027], [3.265, 1.753, 22.839], [8.517, 8.751, 22.839], [8.514, 5.253, 22.838], [8.778, 8.753, 20.374], [2.289, 8.425, 19.914], [4.695, 3.96, 18.643], [9.686, 0.038, 21.006], [8.193, 3.503, 24.656], [5.793, 1.744, 22.646], [8.904, 5.115, 20.221], [0.542, 1.743, 22.644], [4.969, 5.221, 20.476], [5.178, 8.525, 18.441], [7.045, 1.75, 24.23], [5.6, 8.785, 20.339], [4.635, 1.732, 19.671], [6.552, 4.709, 15.093], [8.318, 1.506, 20.35], [1.299, 6.894, 19.44], [4.38, 3.503, 23.132], [6.707, 3.793, 18.13], [2.943, 7.001, 24.653], [5.793, 8.75, 22.646], [7.234, 10.184, 20.378], [9.631, 0.003, 23.127], [7.046, 5.252, 24.23], [3.265, 8.752, 22.839], [0.502, 3.504, 24.598], [4.38, 7.004, 23.129], [5.753, 0.003, 24.602], [0.501, 0.002, 24.6], [2.974, 5.683, 19.546], [9.976, 0.006, 17.392], [8.652, 4.466, 18.328], [9.631, 7.002, 23.127], [1.664, 0.037, 20.73], [9.121, 1.394, 11.225], [3.599, 5.392, 16.724], [8.837, 1.648, 13.446], [1.452, 5.226, 15.324], [0.993, 7.467, 13.706], [10.086, 4.056, 16.434], [2.312, 3.626, 13.378], [9.215, 1.438, 18.596], [3.192, 9.428, 17.378], [6.473, 1.746, 13.1], [2.716, 0.452, 15.182], [5.08, 1.278, 15.199], [7.326, 7.992, 17.024], [8.392, 9.927, 16.338], [9.147, 3.326, 20.982], [1.672, 7.064, 17.504], [9.508, 6.489, 16.161], [4.238, 3.488, 21.044], [5.517, 9.304, 15.49]]}, "structure_after_r2SCAN": {"cell_angstrom": [10.5, 10.5, 30.0], "elements": "O O O O Si O O Si O O O Si O O Si O O Si O O O O O O O O O O Si O Si O Si O O Si O Si O O O O Si O Si O O Si O O Si Si Si O O Si O O O O O Si Si O Si Si O Si Si Si O O O O O O O O O O O Hf Hf O Hf Hf O O O O O O O O O O O O O Hf O Hf O Hf O O O Hf O O O O Hf O O O O O Hf O Hf O Hf Hf Hf Hf Hf Hf Hf Hf O O O Hf Hf O O Hf O O O Hf O Hf Ac O Ac Ac O O Ac Ac O Ac O O Ac Ac O O O O O O", "tags": "10111101010011110011001101001001100010001001010101010111000000010100100111211111222121211122212122222212121112221111221211211111212212222222111211111111111111111111", "positions_angstrom": [[1.089, 1.917, 9.989], [8.316, 8.392, 5.523], [5.551, 3.4, 11.262], [1.012, 9.684, 13.191], [1.392, -0.532, 14.759], [5.027, 7.85, 12.777], [6.318, 6.711, 5.344], [5.573, 1.844, 11.796], [1.421, 1.264, 5.598], [4.214, 1.387, 12.536], [6.534, 1.057, 6.023], [5.37, 5.598, 6.036], [3.628, 9.981, 10.132], [4.166, 4.926, 9.531], [8.788, 7.635, 10.906], [0.266, 2.7, 12.315], [9.181, 1.003, 5.664], [1.27, 0.757, 8.895], [5.747, 8.702, 10.307], [1.047, 8.597, 15.613], [0.269, 9.429, 5.799], [5.67, 9.144, 5.831], [7.56, 7.602, 11.98], [3.216, 7.533, 9.043], [2.613, 5.385, 7.639], [5.84, 6.072, 11.005], [7.86, 4.992, 8.2], [8.038, 2.604, 7.381], [4.788, 4.84, 11.02], [3.978, 0.631, 5.799], [2.709, 4.539, 6.255], [9.111, 6.27, 10.098], [2.567, 8.783, 9.899], [3.137, 3.019, 6.552], [5.168, 0.045, 8.096], [8.206, 8.943, 8.423], [1.292, 9.683, 9.409], [0.126, 0.5, 6.182], [1.202, 4.577, 5.663], [2.591, 0.856, 7.968], [0.328, 0.59, 15.331], [9.595, 8.329, 7.844], [6.825, 8.054, 6.106], [3.638, 4.972, 12.109], [2.78, 1.459, 6.467], [5.876, 0.849, 10.536], [8.992, 4.563, 5.861], [5.993, 7.6, 11.49], [10.44, 6.802, 5.87], [3.556, 6.905, 14.996], [10.389, 5.257, 6.343], [0.965, 8.23, 12.372], [3.793, 6.082, 8.48], [10.027, 8.274, 11.68], [9.586, 3.713, 10.02], [5.019, 7.213, 14.298], [3.939, 5.173, 5.367], [8.042, 10.459, 7.858], [7.034, 8.044, 7.734], [0.086, 0.824, 7.794], [4.993, 6.322, 7.436], [9.786, 8.22, 6.229], [7.77, 4.099, 6.851], [8.316, 8.876, 9.984], [9.235, 4.966, 9.07], [5.167, 10.144, 9.706], [6.305, 4.276, 6.192], [5.329, 0.082, 6.473], [10.221, 2.424, 10.794], [7.97, 1.132, 6.746], [10.423, 5.112, 7.978], [2.159, 8.132, 11.315], [2.342, 2.89, 16.976], [8.661, 3.18, 14.357], [6.017, 5.999, 24.21], [10.124, 6.016, 20.309], [7.21, 4.025, 19.607], [4.772, 3.125, 14.709], [1.363, -0.866, 18.056], [7.464, 6.628, 19.609], [8.779, 0.747, 22.447], [2.059, 7.744, 23.836], [4.646, -1.004, 22.737], [5.964, 5.858, 14.431], [9.893, 2.498, 22.737], [1.097, 6.454, 15.212], [6.057, 4.242, 22.254], [6.706, 4.513, 16.482], [4.853, 0.072, 17.55], [6.893, 1.373, 19.191], [8.458, 5.994, 24.262], [3.207, -1.005, 24.26], [3.53, 4.246, 22.448], [6.926, 1.974, 15.941], [0.766, 5.997, 24.208], [0.786, 3.906, 19.11], [6.017, 2.495, 24.212], [0.809, 7.744, 22.251], [3.207, 2.495, 24.264], [2.058, 4.245, 23.836], [8.458, -1.005, 24.26], [7.311, 7.744, 23.837], [2.938, 1.061, 19.38], [2.059, 0.743, 23.836], [4.651, -0.986, 20.426], [0.807, 4.246, 22.25], [9.519, 7.975, 18.074], [2.527, 2.898, 18.84], [4.911, 6.102, 20.672], [3.53, 0.746, 22.448], [8.781, 7.744, 22.447], [8.778, 4.246, 22.446], [8.978, 7.784, 19.923], [2.585, 7.526, 19.54], [5.003, 3.106, 18.242], [9.902, -0.959, 20.628], [8.458, 2.497, 24.264], [6.057, 0.737, 22.254], [9.266, 4.097, 19.762], [0.807, 0.736, 22.252], [5.318, 4.242, 20.074], [5.372, 7.41, 18.038], [7.31, 0.743, 23.838], [5.813, 7.758, 19.905], [4.963, 0.742, 19.369], [6.748, 3.671, 14.626], [8.524, 0.534, 19.982], [1.648, 5.937, 19.119], [4.644, 2.496, 22.74], [7.004, 2.883, 17.699], [3.207, 5.995, 24.262], [6.058, 7.743, 22.254], [7.432, 9.216, 19.952], [9.896, -1.004, 22.735], [7.31, 4.245, 23.838], [3.53, 7.745, 22.447], [0.767, 2.497, 24.206], [4.645, 5.997, 22.737], [6.017, -1.004, 24.21], [0.766, -1.004, 24.208], [3.3, 4.758, 19.159], [10.102, -0.832, 17.021], [8.948, 3.518, 17.901], [9.895, 5.996, 22.735], [1.904, -0.854, 20.36], [9.163, 1.246, 10.971], [3.993, 4.735, 16.344], [9.041, 0.944, 13.238], [1.794, 4.582, 14.889], [0.993, 6.973, 13.329], [10.462, 3.34, 16.026], [2.601, 3.153, 12.995], [9.341, 0.562, 18.235], [3.377, 8.583, 17.094], [6.697, 1.773, 13.012], [2.917, -0.169, 15.04], [5.223, 0.501, 14.928], [7.605, 7.149, 16.416], [8.632, 9.183, 15.764], [9.451, 2.335, 20.603], [1.884, 6.243, 17.208], [9.853, 5.822, 15.765], [4.598, 2.509, 20.666], [5.639, 8.407, 15.236]]}, "run_times": ["melt and quench of 2 cells with the learned potential PET-MAD, 64 runs (164 atoms): 2,915 to 5,634 s each on 4 vCPUs (AMD EPYC, Intel Xeon).", "r²SCAN relaxation, 128 runs (164 atoms): 361 to 2,056 s each on 16 vCPUs (AMD EPYC, Intel Xeon).", "HSE06 single point, 4 runs (164 atoms): 862 to 1,192 s each on 16 vCPUs (AMD EPYC)."]}